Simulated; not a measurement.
{"formula": "Ca2Rh2In", "space_group": "Immm", "property": "plasma frequency and Fermi velocity", "method": {"name": "r²SCAN", "program": "The DFT code and BoltzTraP2 26.3.1", "known_error": "In our tests on 28 metals, its plasma frequencies missed the measured ones by 13% in the median and were mostly too high, most of all in the magnets Fe and FeSn, at 1.7 and 2.6 times the measured."}, "notes": ["BoltzTraP2 interpolated the bands from 298 irreducible k-points. The sums over the Fermi surface are at 300 K, without spin–orbit coupling. The plasma frequency is Drude's, unscreened. All electrons are taken to have one mean free path λ, which isn't calculated. Correlations that make electrons heavier are left out."], "values": {"plasma_frequency_eV": 4.09, "rms_fermi_velocity_1e5_m_per_s": 6.62, "resistivity_times_mean_free_path_1e-16_ohm_m2": 20.4, "lowest_plasma_frequency_eV": 3.31, "highest_plasma_frequency_eV": 4.48, "resistivity_times_mean_free_path_along_best_axis_1e-16_ohm_m2": 18.0, "resistivity_times_mean_free_path_along_worst_axis_1e-16_ohm_m2": 27.5}, "structure": {"cell": {"a": 4.248, "b": 5.875, "c": 8.786}, "sites": [["Ca", "4i", 0, 0, 0.296], ["Rh", "4g", 0, 0.2809, 0], ["In", "2b", 0, 0.5, 0.5]], "relaxed_in": "r²SCAN", "starting_structure": "a calculated one from the Open Quantum Materials Database"}, "ground_state": {"method": "r²SCAN", "program": "dft", "energy_above_hull_meV_per_atom": 0, "magnetic_order": "none"}, "notes_on_the_results": {"notes": ["The plasma frequency is 4.48 eV along a, 4.37 along b and 3.31 along c, with a root mean square of 4.09. On their own k-mesh, these sums have 0.32 states per eV and atom at the Fermi level.", "The resistivity times λ is 18.0 × 10⁻¹⁶ Ω m² along a, 18.2 along b and 27.5 along c, with a harmonic mean of 20.4."]}, "run_times": {"this_property": ["r²SCAN single point with band energies, 3 runs (5 atoms, 576 k-points): from 18 s (bands at 136 k-points) to 47 s (bands at 298 k-points) on 4 vCPUs (AMD EPYC), summing to 1.7 min.", "BoltzTraP2, band interpolation and Boltzmann transport, 2 runs (5 atoms, 4 bands): 7 s (136 irreducible k-points) and 7 s (298 irreducible k-points) on 4 vCPUs (Intel Xeon).", "Together these used 7.6 vCPU-minutes."]}}